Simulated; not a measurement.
{"formula": "Cu2InAlSe4", "space_group": "I-4", "property": "surface energy and band edges", "of": {"face": "(1 1 0)", "terminations": ["Se, with CuAl at 0.12 Å beneath it as cut", "CuInSe2, with Se at 1.90 Å beneath it as cut"]}, "method": {"name": "r²SCAN on a slab, with HSE06 for the band edges that are marked so", "program": "dft", "known_error": "In our tests on ten faces, ionisation energies were on average 0.4 eV off in HSE06 and 0.8 in r²SCAN, and up to 1.1 and 1.7 too low (MgO), and seven faces' affinities 0.3 and 0.4 eV off on average, and up to 0.9 and 1.2; the surface energy is untested."}, "notes": ["The cut breaks 4.4 Cu–Se (2.42 to 2.43 Å), 2.2 Al–Se (2.41 Å) and 2.2 In–Se (2.61 Å) bonds per nm², for the two new faces together.", "The slab's two sides differ, so its energy and stress are their means, and any pair of numbers is in the order of the terminations.", "The slab is bare and stoichiometric. A learned potential (PET-OMat) chose its cut and starting positions, from which r²SCAN relaxed it, with its middle held. A reconstruction may have been missed.", "The remaining notes are on the crystal's structure and ground state.", "r²SCAN puts Cu's and Ag's filled d levels too high, so such a compound's gap is typically 0.6 to 1.1 eV too narrow, and can close."], "structure": {"cell": {"a": 5.697, "c": 11.364}, "sites": [["Cu", "2a", 0, 0, 0], ["Cu", "2c", 0, 0.5, 0.25], ["In", "2b", 0, 0, 0.5], ["Al", "2d", 0, 0.5, 0.75], ["Se", "8g", 0.2337, 0.2368, 0.8681]], "relaxed_in": "r²SCAN", "starting_structure": "a calculated one from the Materials Project", "slab": {"atoms": 40, "thickness_A": 20.1, "surface_cell": {"a": 6.97, "b": 6.97, "gamma": 109.3}}}, "values": {"mean_surface_energy_J_per_m2": 0.44, "ionisation_energy_eV": [5.26, 5.16], "electron_affinity_eV": [4.57, 4.47], "ionisation_energy_hse06_eV": [5.89, 5.77], "electron_affinity_hse06_eV": [4.42, 4.3], "mean_tensile_surface_stress_averaged_over_directions_N_per_m": 0.4, "outer_atoms_move_out_from_slab_middle_A": [{"Se": 0.0}, {"Se": {"least": -0.03, "greatest": 0.34}, "Cu": -0.62, "In": -0.6}]}, "ground_state": {"method": "r²SCAN", "program": "dft", "energy_above_hull_meV_per_atom": 4, "magnetic_order": "none"}, "run_times": {"this_property": ["The learned potential PET-OMat, first guess at the structure, which DFT may not use (8 atoms): 10 s on 4 vCPUs (AMD EPYC).", "The learned potential PET-OMat, screening and relaxations of candidate slabs, 4 runs (at most 128 atoms): from 56 s (1 face) to 6.5 min (14 faces) on 16 vCPUs (AMD EPYC), summing to 11 min.", "r²SCAN single point, 22 runs: from 21 s (48 atoms, 3 k-points, cell with vacuum) to 17 min (144 atoms, 20 k-points, cell with vacuum) on 16 vCPUs (AMD EPYC), summing to 53 min.", "r²SCAN single point, 7 runs: from 28 s (8 atoms, 225 k-points) to 57 s (24 atoms, 9 k-points, cell with vacuum) on 4 vCPUs (AMD EPYC), summing to 5.1 min.", "r²SCAN relaxation in a fixed cell, 8 runs (cell with vacuum): from 39 s (32 atoms, 16 k-points, 4 steps) to 2.5 min (72 atoms, 8 k-points, 6 steps) on 16 vCPUs (AMD EPYC), summing to 10 min.", "r²SCAN single point with band energies, 4 runs (cell with vacuum): from 1.7 min (32 atoms, 25 k-points, bands at 29 k-points) to 7.3 min (72 atoms, 10 k-points, bands at 22 k-points) on 16 vCPUs (AMD EPYC), summing to 13 min.", "r²SCAN single point with band energies, 2 runs (8 atoms, bands at 1 k-point): 11 s (75 k-points) and 13 s (5×5×5 k-mesh) on 4 vCPUs (AMD EPYC).", "HSE06 single point (8 atoms, 75 k-points): 17 s on 16 vCPUs (AMD EPYC).", "HSE06 single point, 4 runs (cell with vacuum): from 8.5 min (24 atoms, 9 k-points) to 27 min (48 atoms, 3 k-points) on 16 vCPUs (AMD EPYC), summing to 63 min.", "Together these used 40 vCPU-hours.", "These runs were for 6 cuts of its faces together."]}}